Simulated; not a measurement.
{"formula": "K3TlCe2S6", "space_group": "C2/m", "property": "band gap", "method": {"name": "HSE06, without phonons or spin–orbit coupling, but for the values that name the coupling", "program": "dft", "known_error": "In our three tests on gaps that end in an empty f level, HSE06 without spin–orbit coupling lay 0 to 1.1 eV above the measured optical gap."}, "notes": ["The change that spin–orbit coupling makes to the gap is from HSE06 made self-consistent with it.", "Coordinates of k are in the reciprocal axes of the conventional cell.", "The remaining notes are on the crystal's structure and ground state.", "r²SCAN leaves the 4f electron of trivalent Ce at the Fermi level, which can make an insulator a metal. A partly filled 4f shell has several states in r²SCAN, and a calculation can end in one that is up to 0.1 eV per atom above the lowest."], "caution": "The crystal's structure or ground state is in some doubt; see the notes after the results.", "values": {"band_gap_eV": 1.19, "gap_type": "indirect", "valence_top_at": "zone-boundary point k = (0, 0, 0.5)", "conduction_bottom_at": "zone-boundary point k = (0.5, 0.5, −0.5)", "least_direct_gap_eV": 1.32, "least_direct_gap_at": "zone-boundary point k = (0, 0, 0.5)", "band_gap_with_spin_orbit_eV": 1.07, "least_direct_gap_with_spin_orbit_eV": 1.17}, "structure": {"cell": {"a": 18.623, "b": 4.172, "c": 8.789, "beta": 103.11}, "sites": [["K", "2a", 0, 0, 0], ["K", "4i", 0.3475, 0, 0.6611], ["Tl", "2c", 0, 0, 0.5], ["Ce", "4i", 0.332, 0, 0.1668], ["S", "4i", 0.1752, 0, 0.6338], ["S", "4i", 0.1772, 0, 0.0554], ["S", "4i", 0.4736, 0, 0.2355]], "relaxed_in": "r²SCAN+rVV10", "starting_structure": "a calculated one from the Alexandria database"}, "ground_state": {"method": "r²SCAN+rVV10", "program": "dft", "energy_above_hull_meV_per_atom": 37, "band_gap_eV": 0.45, "band_gap_with_spin_orbit_eV": 0.31, "magnetic_order": "none"}, "notes_on_the_results": {"notes": ["The coupling changes the ground state's gap by at most a third, and on average narrows its direct gaps by under a third of the least one, so the bands are taken not to be inverted by it.", "The remaining notes are on the crystal's structure and ground state.", "Its Ce comes out tetravalent, with no moment, which is doubtful in a compound without N, O, F or Cl: in our tests Ce was trivalent in all 30 such compounds that had a gap and a measured structure, though most of their formulas ask for that. So the real crystal, if it exists, may have moments on Ce, and then a narrower gap or none, whatever the method's usual error."]}, "run_times": {"this_property": ["HSE06 single point with band energies, 3 runs (12 atoms): from 41 s (15 k-points, bands at 5 k-points) to 2.9 min (60 k-points, bands at 3 k-points) on 16 vCPUs, summing to 5.6 min.", "HSE06+SOC single point with band energies (12 atoms, 36 k-points, bands at 3 k-points): 8.9 min on 32 vCPUs (Intel Xeon).", "Together these used 6.2 vCPU-hours."]}}